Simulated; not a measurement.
{"formula": "V4Cr3Al", "space_group": "P4/mmm", "property": "relaxed structure and formation energy", "method": {"name": "r²SCAN", "program": "dft", "known_error": "On magnetic metals in our tests, it missed measured formation enthalpies by 0.08 eV per atom and volumes by 2% on average. Its competing phases and elements may have used any of our builds. Put on one zero, their energies agreed within 0.13 meV per atom in nine of ten, but about one magnetic run in fifty ended in another state."}, "notes": ["A learned potential took the relaxation's first steps, and DFT finished it. No distortion of lower symmetry was looked for, except any that an order of spins or orbitals brings, so the crystal may be unstable against one.", "The hull is built from a list of measured and predicted phases of these elements, in the same method. Most of those were relaxed by a learned potential and then loosely by DFT, which in a few left the potential's cell as it was.", "In our tests the cohesive energies of 22 transition metals missed by 0.4 eV per atom on average, and a compound carries its elements' errors in proportion.", "The states at the Fermi level are averaged over about 0.1 eV.", "A label such as Cr1 counts that element's sites, in the structure's order.", "The formation energy is relative to bcc V, antiferromagnetic bcc Cr and fcc Al.", "Our list of phases has no other structure of this formula, so none was compared.", "r²SCAN puts the magnetic metals Cr, Fe and Co too low in energy beside many of their compounds, so one that has been made can seem unstable, most of all where that element is among its competing phases. In our tests, the formation energies of CoSb, Co₂P, Zr₂Co, HfCo₂, FeGe, FeSi and Cr₃Si lay about 0.1 to 0.2 eV per atom above measured ones, but those of Pt's alloys with Cr or Fe (CrPt₃, FePt, FePt₃ and Fe₃Pt) lay about as far below.", "r²SCAN can give a metal moments that are too large, or that the real one lacks, and can choose the wrong order."], "values": {"formation_energy_eV_per_atom": -0.043, "energy_above_hull_meV_per_atom": 96, "cohesive_energy_eV_per_atom": 4.14, "band_gap_eV": 0.0, "states_at_fermi_level_per_eV_per_atom": 0.79, "unenhanced_sommerfeld_coefficient_mJ_per_K2_per_mol_of_atoms": 1.86, "density_g_per_cm3": 6.16, "volume_Å3_per_atom": 13.03, "magnetic_order": "ferrimagnetic", "kind_of_order_is_decided_in_this_method": true, "net_moment_μB_per_formula_unit": 0.43, "dimensions_of_bonding": 3, "is_polar": false, "nearest_neighbours_Å": {"V–Cr": 2.52, "V–Al": 2.61}, "neighbours": {"V": "6 Cr (4 at 2.52 and 2 at 2.61 Å), 2 Al at 2.61 Å and 6 V (1 at 2.81, 4 at 2.97 and 1 at 3.12 Å)", "Cr1": "8 V at 2.52 Å and 6 Cr (2 at 2.96 and 4 at 2.97 Å)", "Cr2": "8 V at 2.61 Å, 2 Cr at 2.96 Å and 4 Al at 2.97 Å", "Cr3": "8 V at 2.52 Å, 2 Al at 2.96 Å and 4 Cr at 2.97 Å", "Al": "8 V at 2.61 Å and 6 Cr (2 at 2.96 and 4 at 2.97 Å)"}, "lowest_mixture_of_other_formulas": [{"formula": "V3Al", "space_group": "Fm-3m", "share_of_atoms": 0.5, "formation_energy_eV_per_atom": -0.278, "structure_is_from": "our own calculations"}, {"formula": "Cr", "share_of_atoms": 0.375}, {"formula": "V", "share_of_atoms": 0.125}], "energy_above_that_mixture_meV_per_atom": 96}, "structure": {"cell": {"a": 4.195, "c": 5.926}, "sites": [["V", "4i", 0, 0.5, 0.2369], ["Cr", "1a", 0, 0, 0], ["Cr", "1b", 0, 0, 0.5], ["Cr", "1c", 0.5, 0.5, 0], ["Al", "1d", 0.5, 0.5, 0.5]], "relaxed_in": "r²SCAN", "before_relaxation": {"source": "a calculated one from the Alexandria database", "space_group": "P4/mmm", "cell": {"a": 4.173, "c": 5.913}, "sites": [["V", "4i", 0, 0.5, 0.2369], ["Cr", "1a", 0, 0, 0], ["Cr", "1b", 0, 0, 0.5], ["Cr", "1c", 0.5, 0.5, 0], ["Al", "1d", 0.5, 0.5, 0.5]]}}, "run_times": {"relaxation_and_ground_state": ["The learned potential PET-OMat, first guess at the structure, which DFT may not use (8 atoms): 9 s on 4 vCPUs (AMD EPYC).", "r²SCAN single point, 2 runs (8 atoms, spin-polarised): 23 s (96 k-points) and 51 s (392 k-points, light settings) on 4 vCPUs (AMD EPYC).", "r²SCAN relaxation, 2 runs (8 atoms, spin-polarised, 8 steps): 12 s (288 k-points) and 14 s (392 k-points) on 16 vCPUs (AMD EPYC).", "r²SCAN single point, 37 runs (8 atoms): from 10 s (490 k-points, light settings) to 39 s (490 k-points, spin-polarised, light settings) on 4 vCPUs (AMD EPYC), summing to 15 min.", "r²SCAN single point, 6 runs (16 atoms, spin-polarised, light settings): from 14 s (250 k-points) to 31 s (245 k-points) on 16 vCPUs (AMD EPYC), summing to 1.8 min.", "r²SCAN single point with band energies (8 atoms, 864 k-points, bands at 207 k-points, spin-polarised): 14 s on 16 vCPUs (Intel Xeon).", "Together these used 1.7 vCPU-hours."]}}